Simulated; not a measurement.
{"series": "Short-range repulsion between Tc and another atom", "what_changes": "the other atom's element", "about": "These values are gathered from the members' own records, and the series may have further members that aren't given here. A pair of members is compared in the methods that have both. The methods disagree on it if two put it in opposite orders, each by more than any stated margin, and it's otherwise too close to tell if one is within that margin. Signs are counted likewise. A percentage is null where the mean size is within the margin. Agreement between methods doesn't show that they're right.", "quantities": [{"quantity": "the closest approach at 10 eV, in Å", "methods_and_checks": ["All-electron calculations in PySCF, spin-unrestricted, with scalar relativity (spin-free X2C), Gaussian nuclei, density fitting and no spin–orbit coupling. The basis is Dyall's uncontracted all-electron triple-zeta one, to which we added even-tempered diffuse functions, and d and f functions in its gaps. It has no counterpoise correction. Of the functionals, r²SCAN is the main one, and only ωB97M-V has a term for dispersion. At each distance r²SCAN searched the spins and the numbers of filled σ, π, δ and φ orbitals, in the like double-zeta basis, with real orbitals and the symmetry C2v. It moved one electron at a time, tried the neighbouring distances' configurations and orbitals, and tried opposite spins on the two atoms. The other methods ranked up to twelve of its configurations within 2 eV of its lowest, in that basis. Its own lowest few and each of theirs were then run in the triple-zeta basis, where each method gives its lowest. They all start from r²SCAN's orbitals, so they can miss a state that it puts higher or lacks, as where Hartree–Fock would part the two spins further, or slide into another of the same symmetry. No solution's stability was tested, so one may be a saddle point, and too high. For each free atom, up to eight within 2 eV were run in every method. A d-block atom was also run from every high-spin filling of its s and d orbitals, and of their hybrids. Under about 100 eV, Hartree–Fock then made a like search of its own for the pair, and gives the lower of its two results. MP2 and CCSD(T) weren't run on that search's states. Since r²SCAN doesn't keep Tc's d⁵s², every method, with MP2 and CCSD(T), was also run under about 15 eV from the free atoms' Hartree–Fock orbitals, with Tc in that state and any spins opposed, and gives its lowest result. The turning point of a head-on collision with that energy in the centre-of-mass frame, by interpolating each method's energies. MP2 and CCSD(T) freeze the inner shells of heavy pairs. Hartree–Fock has no correlation, so it's also tallied apart. Pairs of noble gases missed our check against 26 curves of 14 pairs, which were fitted to the scattering of fast beams between 1954 and 1974, and mostly come from one review (Leonas, Sov. Phys. Usp. 15, 266 (1973)). At the middles of those curves, from 0.4 to 78 eV, r²SCAN's closest approach is off by a mean 5.4% (the mark was 5%, the signed mean is +3.7% and the worst 13%), CCSD(T)'s by 5.4% and the ZBL formula's by 9.7%. In its changes between pairs, of a mean 0.61 Å, r²SCAN is off by 21% (the mark was a third), with the right sign in 219 of the 222 over 0.1 Å. Other pairs are unchecked."], "members": [{"member": "He", "r²SCAN": 1.115, "LDA": 1.084, "PBE0": 1.108, "ωB97M-V": 1.114, "Hartree–Fock": 1.171, "MP2": 1.119, "CCSD(T)": 1.125}, {"member": "Li", "r²SCAN": 1.195, "LDA": 1.153, "PBE0": 1.188, "ωB97M-V": 1.184, "Hartree–Fock": 1.281, "MP2": 1.197, "CCSD(T)": 1.198}, {"member": "Be", "r²SCAN": 1.217, "LDA": 1.187, "PBE0": 1.217, "ωB97M-V": 1.223, "Hartree–Fock": 1.284, "MP2": 1.229, "CCSD(T)": 1.237}, {"member": "B", "r²SCAN": 1.164, "LDA": 1.139, "PBE0": 1.161, "ωB97M-V": 1.161, "Hartree–Fock": 1.219, "MP2": 1.162, "CCSD(T)": 1.173}, {"member": "C", "r²SCAN": 1.126, "LDA": 1.104, "PBE0": 1.123, "ωB97M-V": 1.123, "Hartree–Fock": 1.173, "MP2": 1.124, "CCSD(T)": 1.135}, {"member": "N", "r²SCAN": 1.13, "LDA": 1.108, "PBE0": 1.127, "ωB97M-V": 1.129, "Hartree–Fock": 1.188, "MP2": 1.131, "CCSD(T)": 1.139}, {"member": "O", "r²SCAN": 1.154, "LDA": 1.126, "PBE0": 1.151, "ωB97M-V": 1.151, "Hartree–Fock": 1.218, "MP2": 1.15, "CCSD(T)": 1.159}, {"member": "F", "r²SCAN": 1.255, "LDA": 1.217, "PBE0": 1.253, "ωB97M-V": 1.253, "Hartree–Fock": 1.308, "MP2": 1.25, "CCSD(T)": 1.257}, {"member": "Ne", "r²SCAN": 1.459, "LDA": 1.429, "PBE0": 1.459, "ωB97M-V": 1.461, "Hartree–Fock": 1.509, "MP2": 1.474, "CCSD(T)": 1.471}, {"member": "Na", "r²SCAN": 1.522, "LDA": 1.48, "PBE0": 1.518, "ωB97M-V": 1.514, "Hartree–Fock": 1.592, "MP2": 1.534, "CCSD(T)": 1.528}, {"member": "Mg", "r²SCAN": 1.533, "LDA": 1.506, "PBE0": 1.536, "ωB97M-V": 1.542, "Hartree–Fock": 1.618, "MP2": 1.543, "CCSD(T)": 1.551}, {"member": "Al", "r²SCAN": 1.491, "LDA": 1.459, "PBE0": 1.492, "ωB97M-V": 1.489, "Hartree–Fock": 1.561, "MP2": 1.487, "CCSD(T)": 1.502}, {"member": "Si", "r²SCAN": 1.453, "LDA": 1.422, "PBE0": 1.452, "ωB97M-V": 1.45, "Hartree–Fock": 1.53, "MP2": 1.445, "CCSD(T)": 1.46}, {"member": "P", "r²SCAN": 1.443, "LDA": 1.411, "PBE0": 1.442, "ωB97M-V": 1.442, "Hartree–Fock": 1.533, "MP2": 1.44, "CCSD(T)": 1.455}, {"member": "S", "r²SCAN": 1.441, "LDA": 1.407, "PBE0": 1.441, "ωB97M-V": 1.442, "Hartree–Fock": 1.518, "MP2": 1.432, "CCSD(T)": 1.447}, {"member": "Cl", "r²SCAN": 1.486, "LDA": 1.454, "PBE0": 1.486, "ωB97M-V": 1.494, "Hartree–Fock": 1.558, "MP2": 1.485, "CCSD(T)": 1.5}, {"member": "Ar", "r²SCAN": 1.617, "LDA": 1.573, "PBE0": 1.616, "ωB97M-V": 1.625, "Hartree–Fock": 1.712, "MP2": 1.621, "CCSD(T)": 1.637}, {"member": "K", "r²SCAN": 1.584, "LDA": 1.535, "PBE0": 1.582, "ωB97M-V": 1.587, "Hartree–Fock": 1.727, "MP2": 1.585, "CCSD(T)": 1.605}, {"member": "Ca", "r²SCAN": 1.492, "LDA": 1.453, "PBE0": 1.498, "ωB97M-V": 1.51, "Hartree–Fock": 1.655, "MP2": 1.49, "CCSD(T)": 1.525}, {"member": "Sc", "r²SCAN": 1.395, "LDA": 1.357, "PBE0": 1.399, "ωB97M-V": 1.408, "Hartree–Fock": 1.544, "MP2": 1.371, "CCSD(T)": 1.413}, {"member": "Ti", "r²SCAN": 1.346, "LDA": 1.31, "PBE0": 1.347, "ωB97M-V": 1.357, "Hartree–Fock": 1.508, "MP2": 1.313, "CCSD(T)": 1.356}, {"member": "V", "r²SCAN": 1.33, "LDA": 1.293, "PBE0": 1.334, "ωB97M-V": 1.339, "Hartree–Fock": 1.502, "MP2": 1.286, "CCSD(T)": 1.332}, {"member": "Cr", "r²SCAN": 1.36, "LDA": 1.317, "PBE0": 1.367, "ωB97M-V": 1.369, "Hartree–Fock": 1.558, "MP2": 1.286, "CCSD(T)": 1.362}, {"member": "Mn", "r²SCAN": 1.374, "LDA": 1.326, "PBE0": 1.385, "ωB97M-V": 1.395, "Hartree–Fock": 1.649, "MP2": 1.305, "CCSD(T)": 1.394}, {"member": "Fe", "r²SCAN": 1.379, "LDA": 1.332, "PBE0": 1.39, "ωB97M-V": 1.399, "Hartree–Fock": 1.646, "MP2": 1.308, "CCSD(T)": 1.391}, {"member": "Co", "r²SCAN": 1.405, "LDA": 1.353, "PBE0": 1.416, "ωB97M-V": 1.423, "Hartree–Fock": 1.659, "MP2": 1.339, "CCSD(T)": 1.414}, {"member": "Ni", "r²SCAN": 1.44, "LDA": 1.4, "PBE0": 1.452, "ωB97M-V": 1.46, "Hartree–Fock": 1.64, "MP2": 1.404, "CCSD(T)": 1.457}, {"member": "Cu", "r²SCAN": 1.514, "LDA": 1.485, "PBE0": 1.528, "ωB97M-V": 1.534, "Hartree–Fock": 1.619, "MP2": 1.53, "CCSD(T)": 1.538}, {"member": "Zn", "r²SCAN": 1.585, "LDA": 1.558, "PBE0": 1.595, "ωB97M-V": 1.604, "Hartree–Fock": 1.684, "MP2": 1.593, "CCSD(T)": 1.609}, {"member": "Ga", "r²SCAN": 1.566, "LDA": 1.539, "PBE0": 1.573, "ωB97M-V": 1.576, "Hartree–Fock": 1.646, "MP2": 1.567, "CCSD(T)": 1.584}, {"member": "Ge", "r²SCAN": 1.551, "LDA": 1.52, "PBE0": 1.552, "ωB97M-V": 1.556, "Hartree–Fock": 1.636, "MP2": 1.546, "CCSD(T)": 1.56}, {"member": "As", "r²SCAN": 1.554, "LDA": 1.52, "PBE0": 1.556, "ωB97M-V": 1.56, "Hartree–Fock": 1.654, "MP2": 1.545, "CCSD(T)": 1.564}, {"member": "Br", "r²SCAN": 1.605, "LDA": 1.573, "PBE0": 1.604, "ωB97M-V": 1.609, "Hartree–Fock": 1.673, "MP2": 1.599, "CCSD(T)": 1.613}, {"member": "Kr", "r²SCAN": 1.721, "LDA": 1.68, "PBE0": 1.72, "ωB97M-V": 1.726, "Hartree–Fock": 1.811, "MP2": 1.717, "CCSD(T)": 1.736}, {"member": "Rb", "r²SCAN": 1.689, "LDA": 1.643, "PBE0": 1.683, "ωB97M-V": 1.687, "Hartree–Fock": 1.819, "MP2": 1.682, "CCSD(T)": 1.702}, {"member": "Sr", "r²SCAN": 1.614, "LDA": 1.577, "PBE0": 1.616, "ωB97M-V": 1.627, "Hartree–Fock": 1.756, "MP2": 1.604, "CCSD(T)": 1.638}, {"member": "Y", "r²SCAN": 1.522, "LDA": 1.487, "PBE0": 1.521, "ωB97M-V": 1.53, "Hartree–Fock": 1.645, "MP2": 1.494, "CCSD(T)": 1.533}, {"member": "Zr", "r²SCAN": 1.47, "LDA": 1.436, "PBE0": 1.467, "ωB97M-V": 1.476, "Hartree–Fock": 1.576, "MP2": 1.442, "CCSD(T)": 1.475}, {"member": "Nb", "r²SCAN": 1.452, "LDA": 1.417, "PBE0": 1.45, "ωB97M-V": 1.453, "Hartree–Fock": 1.561, "MP2": 1.419, "CCSD(T)": 1.447}, {"member": "Mo", "r²SCAN": 1.474, "LDA": 1.433, "PBE0": 1.472, "ωB97M-V": 1.475, "Hartree–Fock": 1.611, "MP2": 1.426, "CCSD(T)": 1.469}, {"member": "Tc", "r²SCAN": 1.47, "LDA": 1.432, "PBE0": 1.468, "ωB97M-V": 1.475, "Hartree–Fock": 1.622, "MP2": 1.433, "CCSD(T)": 1.476}, {"member": "Ru", "r²SCAN": 1.482, "LDA": 1.443, "PBE0": 1.483, "ωB97M-V": 1.486, "Hartree–Fock": 1.621, "MP2": 1.448, "CCSD(T)": 1.483}, {"member": "Rh", "r²SCAN": 1.515, "LDA": 1.471, "PBE0": 1.514, "ωB97M-V": 1.516, "Hartree–Fock": 1.662, "MP2": 1.476, "CCSD(T)": 1.512}, {"member": "Pd", "r²SCAN": 1.594, "LDA": 1.553, "PBE0": 1.603, "ωB97M-V": 1.615, "Hartree–Fock": 1.697, "MP2": 1.573, "CCSD(T)": 1.603}, {"member": "Ag", "r²SCAN": 1.687, "LDA": 1.65, "PBE0": 1.696, "ωB97M-V": 1.705, "Hartree–Fock": 1.776, "MP2": 1.693, "CCSD(T)": 1.704}, {"member": "Cd", "r²SCAN": 1.756, "LDA": 1.723, "PBE0": 1.763, "ωB97M-V": 1.772, "Hartree–Fock": 1.844, "MP2": 1.775, "CCSD(T)": 1.781}, {"member": "In", "r²SCAN": 1.731, "LDA": 1.7, "PBE0": 1.736, "ωB97M-V": 1.747, "Hartree–Fock": 1.816, "MP2": 1.74, "CCSD(T)": 1.748}, {"member": "Sn", "r²SCAN": 1.721, "LDA": 1.684, "PBE0": 1.722, "ωB97M-V": 1.728, "Hartree–Fock": 1.816, "MP2": 1.725, "CCSD(T)": 1.733}, {"member": "Sb", "r²SCAN": 1.725, "LDA": 1.683, "PBE0": 1.724, "ωB97M-V": 1.728, "Hartree–Fock": 1.83, "MP2": 1.725, "CCSD(T)": 1.732}, {"member": "Te", "r²SCAN": 1.722, "LDA": 1.68, "PBE0": 1.722, "ωB97M-V": 1.727, "Hartree–Fock": 1.8, "MP2": 1.71, "CCSD(T)": 1.727}, {"member": "I", "r²SCAN": 1.744, "LDA": 1.708, "PBE0": 1.74, "ωB97M-V": 1.747, "Hartree–Fock": 1.814, "MP2": 1.736, "CCSD(T)": 1.75}, {"member": "Cs", "r²SCAN": 1.768, "LDA": 1.726, "PBE0": 1.765, "ωB97M-V": 1.768, "Hartree–Fock": 1.902, "MP2": 1.757, "CCSD(T)": 1.782}, {"member": "Ba", "r²SCAN": 1.67, "LDA": 1.64, "PBE0": 1.674, "ωB97M-V": 1.683, "Hartree–Fock": 1.812, "MP2": 1.665, "CCSD(T)": 1.697}, {"member": "La", "r²SCAN": 1.571, "LDA": 1.536, "PBE0": 1.573, "ωB97M-V": 1.577, "Hartree–Fock": 1.705, "MP2": 1.559, "CCSD(T)": 1.593}, {"member": "Lu", "r²SCAN": 1.543, "LDA": 1.507, "PBE0": 1.55, "ωB97M-V": 1.558, "Hartree–Fock": 1.674, "MP2": 1.499, "CCSD(T)": 1.551}, {"member": "Hf", "r²SCAN": 1.505, "LDA": 1.473, "PBE0": 1.508, "ωB97M-V": 1.517, "Hartree–Fock": 1.622, "MP2": 1.471, "CCSD(T)": 1.509}, {"member": "Ta", "r²SCAN": 1.484, "LDA": 1.453, "PBE0": 1.486, "ωB97M-V": 1.496, "Hartree–Fock": 1.595, "MP2": 1.453, "CCSD(T)": 1.486}, {"member": "W", "r²SCAN": 1.502, "LDA": 1.464, "PBE0": 1.504, "ωB97M-V": 1.505, "Hartree–Fock": 1.642, "MP2": 1.463, "CCSD(T)": 1.494}, {"member": "Re", "r²SCAN": 1.517, "LDA": 1.482, "PBE0": 1.523, "ωB97M-V": 1.533, "Hartree–Fock": 1.682, "MP2": 1.497, "CCSD(T)": 1.535}, {"member": "Os", "r²SCAN": 1.52, "LDA": 1.486, "PBE0": 1.523, "ωB97M-V": 1.532, "Hartree–Fock": 1.665, "MP2": 1.505, "CCSD(T)": 1.535}, {"member": "Ir", "r²SCAN": 1.545, "LDA": 1.509, "PBE0": 1.547, "ωB97M-V": 1.555, "Hartree–Fock": 1.678, "MP2": 1.533, "CCSD(T)": 1.562}, {"member": "Pt", "r²SCAN": 1.603, "LDA": 1.561, "PBE0": 1.605, "ωB97M-V": 1.611, "Hartree–Fock": 1.712, "MP2": 1.588, "CCSD(T)": 1.614}, {"member": "Au", "r²SCAN": 1.692, "LDA": 1.661, "PBE0": 1.703, "ωB97M-V": 1.715, "Hartree–Fock": 1.784, "MP2": 1.703, "CCSD(T)": 1.721}, {"member": "Hg", "r²SCAN": 1.805, "LDA": 1.769, "PBE0": 1.811, "ωB97M-V": 1.821, "Hartree–Fock": 1.886, "MP2": 1.829, "CCSD(T)": 1.836}, {"member": "Tl", "r²SCAN": 1.788, "LDA": 1.755, "PBE0": 1.792, "ωB97M-V": 1.804, "Hartree–Fock": 1.87, "MP2": 1.785, "CCSD(T)": 1.808}, {"member": "Pb", "r²SCAN": 1.784, "LDA": 1.744, "PBE0": 1.785, "ωB97M-V": 1.791, "Hartree–Fock": 1.875, "MP2": 1.77, "CCSD(T)": 1.792}, {"member": "Bi", "r²SCAN": 1.792, "LDA": 1.746, "PBE0": 1.791, "ωB97M-V": 1.796, "Hartree–Fock": 1.895, "MP2": 1.785, "CCSD(T)": 1.797}], "agreement": {"margin": 0.005, "all methods but Hartree–Fock": {"on_each_member's_sign": {"agree": 67, "disagree": 0}, "on_each_pair's_order": {"agree": 2088, "disagree": 47, "too_close_to_tell": 76}}, "all methods": {"on_each_member's_sign": {"agree": 67, "disagree": 0}, "on_each_pair's_order": {"agree": 1898, "disagree": 215, "too_close_to_tell": 98}}, "LDA against r²SCAN": {"on_each_member's_sign": {"agree": 67, "disagree": 0}, "on_each_pair's_order": {"agree": 2148, "disagree": 0, "too_close_to_tell": 63}, "mean_difference": -0.0361, "mean_absolute_difference_as_percent_of_the_mean_size": 2.4, "mean_absolute_difference_in_changes_between_members_as_percent_of_their_mean_size": 3.7}, "PBE0 against r²SCAN": {"on_each_member's_sign": {"agree": 67, "disagree": 0}, "on_each_pair's_order": {"agree": 2157, "disagree": 2, "too_close_to_tell": 52}, "mean_difference": 0.00193, "mean_absolute_difference_as_percent_of_the_mean_size": 0.3, "mean_absolute_difference_in_changes_between_members_as_percent_of_their_mean_size": 2.7}, "ωB97M-V against r²SCAN": {"on_each_member's_sign": {"agree": 67, "disagree": 0}, "on_each_pair's_order": {"agree": 2145, "disagree": 5, "too_close_to_tell": 61}, "mean_difference": 0.00755, "mean_absolute_difference_as_percent_of_the_mean_size": 0.6, "mean_absolute_difference_in_changes_between_members_as_percent_of_their_mean_size": 4.6}, "MP2 against r²SCAN": {"on_each_member's_sign": {"agree": 67, "disagree": 0}, "on_each_pair's_order": {"agree": 2109, "disagree": 35, "too_close_to_tell": 67}, "mean_difference": -0.0133, "mean_absolute_difference_as_percent_of_the_mean_size": 1.2, "mean_absolute_difference_in_changes_between_members_as_percent_of_their_mean_size": 12.2}, "CCSD(T) against r²SCAN": {"on_each_member's_sign": {"agree": 67, "disagree": 0}, "on_each_pair's_order": {"agree": 2139, "disagree": 9, "too_close_to_tell": 63}, "mean_difference": 0.0118, "mean_absolute_difference_as_percent_of_the_mean_size": 0.8, "mean_absolute_difference_in_changes_between_members_as_percent_of_their_mean_size": 5.0}, "Hartree–Fock against r²SCAN": {"on_each_member's_sign": {"agree": 67, "disagree": 0}, "on_each_pair's_order": {"agree": 1955, "disagree": 160, "too_close_to_tell": 96}, "mean_difference": 0.113, "mean_absolute_difference_as_percent_of_the_mean_size": 7.5, "mean_absolute_difference_in_changes_between_members_as_percent_of_their_mean_size": 26.2}}}, {"quantity": "the closest approach at 100 eV, in Å", "methods_and_checks": ["All-electron calculations in PySCF, spin-unrestricted, with scalar relativity (spin-free X2C), Gaussian nuclei, density fitting and no spin–orbit coupling. The basis is Dyall's uncontracted all-electron triple-zeta one, to which we added even-tempered diffuse functions, and d and f functions in its gaps. It has no counterpoise correction. Of the functionals, r²SCAN is the main one, and only ωB97M-V has a term for dispersion. At each distance r²SCAN searched the spins and the numbers of filled σ, π, δ and φ orbitals, in the like double-zeta basis, with real orbitals and the symmetry C2v. It moved one electron at a time, tried the neighbouring distances' configurations and orbitals, and tried opposite spins on the two atoms. The other methods ranked up to twelve of its configurations within 2 eV of its lowest, in that basis. Its own lowest few and each of theirs were then run in the triple-zeta basis, where each method gives its lowest. They all start from r²SCAN's orbitals, so they can miss a state that it puts higher or lacks, as where Hartree–Fock would part the two spins further, or slide into another of the same symmetry. No solution's stability was tested, so one may be a saddle point, and too high. For each free atom, up to eight within 2 eV were run in every method. A d-block atom was also run from every high-spin filling of its s and d orbitals, and of their hybrids. Under about 100 eV, Hartree–Fock then made a like search of its own for the pair, and gives the lower of its two results. MP2 and CCSD(T) weren't run on that search's states. Since r²SCAN doesn't keep Tc's d⁵s², every method, with MP2 and CCSD(T), was also run under about 15 eV from the free atoms' Hartree–Fock orbitals, with Tc in that state and any spins opposed, and gives its lowest result. The turning point of a head-on collision with that energy in the centre-of-mass frame, by interpolating each method's energies. MP2 and CCSD(T) freeze the inner shells of heavy pairs. Hartree–Fock has no correlation, so it's also tallied apart. Pairs of noble gases missed our check against 26 curves of 14 pairs, which were fitted to the scattering of fast beams between 1954 and 1974, and mostly come from one review (Leonas, Sov. Phys. Usp. 15, 266 (1973)). At the middles of those curves, from 0.4 to 78 eV, r²SCAN's closest approach is off by a mean 5.4% (the mark was 5%, the signed mean is +3.7% and the worst 13%), CCSD(T)'s by 5.4% and the ZBL formula's by 9.7%. In its changes between pairs, of a mean 0.61 Å, r²SCAN is off by 21% (the mark was a third), with the right sign in 219 of the 222 over 0.1 Å. Other pairs are unchecked."], "members": [{"member": "He", "r²SCAN": 0.631, "LDA": 0.628, "PBE0": 0.63, "ωB97M-V": 0.63, "Hartree–Fock": 0.636, "MP2": 0.631, "CCSD(T)": 0.631}, {"member": "Li", "r²SCAN": 0.705, "LDA": 0.7, "PBE0": 0.705, "ωB97M-V": 0.705, "Hartree–Fock": 0.713, "MP2": 0.705, "CCSD(T)": 0.706}, {"member": "Be", "r²SCAN": 0.757, "LDA": 0.751, "PBE0": 0.757, "ωB97M-V": 0.757, "Hartree–Fock": 0.766, "MP2": 0.758, "CCSD(T)": 0.759}, {"member": "B", "r²SCAN": 0.784, "LDA": 0.778, "PBE0": 0.783, "ωB97M-V": 0.784, "Hartree–Fock": 0.793, "MP2": 0.784, "CCSD(T)": 0.786}, {"member": "C", "r²SCAN": 0.801, "LDA": 0.795, "PBE0": 0.8, "ωB97M-V": 0.801, "Hartree–Fock": 0.808, "MP2": 0.801, "CCSD(T)": 0.803}, {"member": "N", "r²SCAN": 0.81, "LDA": 0.804, "PBE0": 0.809, "ωB97M-V": 0.809, "Hartree–Fock": 0.817, "MP2": 0.809, "CCSD(T)": 0.811}, {"member": "O", "r²SCAN": 0.82, "LDA": 0.815, "PBE0": 0.819, "ωB97M-V": 0.82, "Hartree–Fock": 0.826, "MP2": 0.82, "CCSD(T)": 0.821}, {"member": "F", "r²SCAN": 0.849, "LDA": 0.843, "PBE0": 0.848, "ωB97M-V": 0.848, "Hartree–Fock": 0.854, "MP2": 0.848, "CCSD(T)": 0.848}, {"member": "Ne", "r²SCAN": 0.91, "LDA": 0.903, "PBE0": 0.908, "ωB97M-V": 0.909, "Hartree–Fock": 0.916, "MP2": 0.91, "CCSD(T)": 0.91}, {"member": "Na", "r²SCAN": 0.955, "LDA": 0.947, "PBE0": 0.954, "ωB97M-V": 0.955, "Hartree–Fock": 0.966, "MP2": 0.956, "CCSD(T)": 0.956}, {"member": "Mg", "r²SCAN": 0.987, "LDA": 0.979, "PBE0": 0.986, "ωB97M-V": 0.987, "Hartree–Fock": 0.999, "MP2": 0.987, "CCSD(T)": 0.988}, {"member": "Al", "r²SCAN": 0.995, "LDA": 0.988, "PBE0": 0.995, "ωB97M-V": 0.995, "Hartree–Fock": 1.008, "MP2": 0.995, "CCSD(T)": 0.997}, {"member": "Si", "r²SCAN": 1.001, "LDA": 0.993, "PBE0": 1.0, "ωB97M-V": 1.001, "Hartree–Fock": 1.013, "MP2": 1.0, "CCSD(T)": 1.002}, {"member": "P", "r²SCAN": 1.006, "LDA": 0.998, "PBE0": 1.006, "ωB97M-V": 1.006, "Hartree–Fock": 1.02, "MP2": 1.006, "CCSD(T)": 1.009}, {"member": "S", "r²SCAN": 1.01, "LDA": 1.002, "PBE0": 1.01, "ωB97M-V": 1.01, "Hartree–Fock": 1.024, "MP2": 1.01, "CCSD(T)": 1.013}, {"member": "Cl", "r²SCAN": 1.019, "LDA": 1.012, "PBE0": 1.019, "ωB97M-V": 1.02, "Hartree–Fock": 1.033, "MP2": 1.019, "CCSD(T)": 1.022}, {"member": "Ar", "r²SCAN": 1.038, "LDA": 1.031, "PBE0": 1.038, "ωB97M-V": 1.04, "Hartree–Fock": 1.053, "MP2": 1.038, "CCSD(T)": 1.042}, {"member": "K", "r²SCAN": 1.038, "LDA": 1.03, "PBE0": 1.038, "ωB97M-V": 1.039, "Hartree–Fock": 1.056, "MP2": 1.038, "CCSD(T)": 1.042}, {"member": "Ca", "r²SCAN": 1.026, "LDA": 1.018, "PBE0": 1.026, "ωB97M-V": 1.028, "Hartree–Fock": 1.045, "MP2": 1.026, "CCSD(T)": 1.031}, {"member": "Sc", "r²SCAN": 1.006, "LDA": 0.998, "PBE0": 1.006, "ωB97M-V": 1.008, "Hartree–Fock": 1.024, "MP2": 1.003, "CCSD(T)": 1.009}, {"member": "Ti", "r²SCAN": 0.995, "LDA": 0.987, "PBE0": 0.994, "ωB97M-V": 0.996, "Hartree–Fock": 1.01, "MP2": 0.992, "CCSD(T)": 0.997}, {"member": "V", "r²SCAN": 0.988, "LDA": 0.981, "PBE0": 0.987, "ωB97M-V": 0.988, "Hartree–Fock": 1.003, "MP2": 0.983, "CCSD(T)": 0.989}, {"member": "Cr", "r²SCAN": 0.991, "LDA": 0.983, "PBE0": 0.99, "ωB97M-V": 0.991, "Hartree–Fock": 1.005, "MP2": 0.986, "CCSD(T)": 0.991}, {"member": "Mn", "r²SCAN": 0.995, "LDA": 0.987, "PBE0": 0.995, "ωB97M-V": 0.996, "Hartree–Fock": 1.013, "MP2": 0.99, "CCSD(T)": 0.997}, {"member": "Fe", "r²SCAN": 0.997, "LDA": 0.99, "PBE0": 0.997, "ωB97M-V": 0.998, "Hartree–Fock": 1.013, "MP2": 0.992, "CCSD(T)": 0.999}, {"member": "Co", "r²SCAN": 1.004, "LDA": 0.997, "PBE0": 1.004, "ωB97M-V": 1.006, "Hartree–Fock": 1.019, "MP2": 1.001, "CCSD(T)": 1.006}, {"member": "Ni", "r²SCAN": 1.016, "LDA": 1.01, "PBE0": 1.016, "ωB97M-V": 1.017, "Hartree–Fock": 1.028, "MP2": 1.015, "CCSD(T)": 1.017}, {"member": "Cu", "r²SCAN": 1.036, "LDA": 1.031, "PBE0": 1.036, "ωB97M-V": 1.037, "Hartree–Fock": 1.045, "MP2": 1.038, "CCSD(T)": 1.038}, {"member": "Zn", "r²SCAN": 1.063, "LDA": 1.057, "PBE0": 1.064, "ωB97M-V": 1.065, "Hartree–Fock": 1.076, "MP2": 1.063, "CCSD(T)": 1.066}, {"member": "Ga", "r²SCAN": 1.077, "LDA": 1.07, "PBE0": 1.077, "ωB97M-V": 1.078, "Hartree–Fock": 1.091, "MP2": 1.075, "CCSD(T)": 1.079}, {"member": "Ge", "r²SCAN": 1.09, "LDA": 1.083, "PBE0": 1.091, "ωB97M-V": 1.091, "Hartree–Fock": 1.105, "MP2": 1.089, "CCSD(T)": 1.092}, {"member": "As", "r²SCAN": 1.105, "LDA": 1.097, "PBE0": 1.106, "ωB97M-V": 1.106, "Hartree–Fock": 1.122, "MP2": 1.103, "CCSD(T)": 1.107}, {"member": "Br", "r²SCAN": 1.131, "LDA": 1.123, "PBE0": 1.131, "ωB97M-V": 1.132, "Hartree–Fock": 1.146, "MP2": 1.128, "CCSD(T)": 1.133}, {"member": "Kr", "r²SCAN": 1.151, "LDA": 1.143, "PBE0": 1.151, "ωB97M-V": 1.152, "Hartree–Fock": 1.166, "MP2": 1.149, "CCSD(T)": 1.153}, {"member": "Rb", "r²SCAN": 1.15, "LDA": 1.142, "PBE0": 1.15, "ωB97M-V": 1.151, "Hartree–Fock": 1.167, "MP2": 1.149, "CCSD(T)": 1.153}, {"member": "Sr", "r²SCAN": 1.14, "LDA": 1.133, "PBE0": 1.14, "ωB97M-V": 1.143, "Hartree–Fock": 1.157, "MP2": 1.14, "CCSD(T)": 1.144}, {"member": "Y", "r²SCAN": 1.121, "LDA": 1.114, "PBE0": 1.121, "ωB97M-V": 1.122, "Hartree–Fock": 1.136, "MP2": 1.119, "CCSD(T)": 1.124}, {"member": "Zr", "r²SCAN": 1.111, "LDA": 1.103, "PBE0": 1.109, "ωB97M-V": 1.111, "Hartree–Fock": 1.123, "MP2": 1.108, "CCSD(T)": 1.113}, {"member": "Nb", "r²SCAN": 1.105, "LDA": 1.098, "PBE0": 1.104, "ωB97M-V": 1.104, "Hartree–Fock": 1.117, "MP2": 1.102, "CCSD(T)": 1.105}, {"member": "Mo", "r²SCAN": 1.107, "LDA": 1.1, "PBE0": 1.106, "ωB97M-V": 1.106, "Hartree–Fock": 1.119, "MP2": 1.104, "CCSD(T)": 1.108}, {"member": "Tc", "r²SCAN": 1.109, "LDA": 1.102, "PBE0": 1.108, "ωB97M-V": 1.109, "Hartree–Fock": 1.121, "MP2": 1.106, "CCSD(T)": 1.111}, {"member": "Ru", "r²SCAN": 1.112, "LDA": 1.106, "PBE0": 1.112, "ωB97M-V": 1.112, "Hartree–Fock": 1.123, "MP2": 1.11, "CCSD(T)": 1.114}, {"member": "Rh", "r²SCAN": 1.121, "LDA": 1.114, "PBE0": 1.12, "ωB97M-V": 1.121, "Hartree–Fock": 1.13, "MP2": 1.118, "CCSD(T)": 1.122}, {"member": "Pd", "r²SCAN": 1.135, "LDA": 1.129, "PBE0": 1.135, "ωB97M-V": 1.136, "Hartree–Fock": 1.143, "MP2": 1.134, "CCSD(T)": 1.136}, {"member": "Ag", "r²SCAN": 1.158, "LDA": 1.152, "PBE0": 1.158, "ωB97M-V": 1.159, "Hartree–Fock": 1.168, "MP2": 1.157, "CCSD(T)": 1.16}, {"member": "Cd", "r²SCAN": 1.185, "LDA": 1.177, "PBE0": 1.184, "ωB97M-V": 1.185, "Hartree–Fock": 1.196, "MP2": 1.184, "CCSD(T)": 1.187}, {"member": "In", "r²SCAN": 1.199, "LDA": 1.19, "PBE0": 1.198, "ωB97M-V": 1.199, "Hartree–Fock": 1.215, "MP2": 1.196, "CCSD(T)": 1.2}, {"member": "Sn", "r²SCAN": 1.209, "LDA": 1.199, "PBE0": 1.208, "ωB97M-V": 1.21, "Hartree–Fock": 1.226, "MP2": 1.208, "CCSD(T)": 1.212}, {"member": "Sb", "r²SCAN": 1.221, "LDA": 1.21, "PBE0": 1.22, "ωB97M-V": 1.222, "Hartree–Fock": 1.239, "MP2": 1.219, "CCSD(T)": 1.223}, {"member": "Te", "r²SCAN": 1.229, "LDA": 1.219, "PBE0": 1.228, "ωB97M-V": 1.23, "Hartree–Fock": 1.246, "MP2": 1.226, "CCSD(T)": 1.231}, {"member": "I", "r²SCAN": 1.238, "LDA": 1.228, "PBE0": 1.238, "ωB97M-V": 1.24, "Hartree–Fock": 1.256, "MP2": 1.236, "CCSD(T)": 1.241}, {"member": "Cs", "r²SCAN": 1.24, "LDA": 1.23, "PBE0": 1.24, "ωB97M-V": 1.241, "Hartree–Fock": 1.262, "MP2": 1.24, "CCSD(T)": 1.245}, {"member": "Ba", "r²SCAN": 1.218, "LDA": 1.21, "PBE0": 1.219, "ωB97M-V": 1.221, "Hartree–Fock": 1.242, "MP2": 1.221, "CCSD(T)": 1.226}, {"member": "La", "r²SCAN": 1.189, "LDA": 1.18, "PBE0": 1.19, "ωB97M-V": 1.191, "Hartree–Fock": 1.214, "MP2": 1.19, "CCSD(T)": 1.196}, {"member": "Lu", "r²SCAN": 1.137, "LDA": 1.131, "PBE0": 1.139, "ωB97M-V": 1.14, "Hartree–Fock": 1.154, "MP2": 1.129, "CCSD(T)": 1.139}, {"member": "Hf", "r²SCAN": 1.138, "LDA": 1.131, "PBE0": 1.138, "ωB97M-V": 1.14, "Hartree–Fock": 1.152, "MP2": 1.131, "CCSD(T)": 1.139}, {"member": "Ta", "r²SCAN": 1.139, "LDA": 1.132, "PBE0": 1.139, "ωB97M-V": 1.14, "Hartree–Fock": 1.151}, {"member": "W", "r²SCAN": 1.145, "LDA": 1.138, "PBE0": 1.145, "ωB97M-V": 1.145, "Hartree–Fock": 1.158, "MP2": 1.141, "CCSD(T)": 1.146}, {"member": "Re", "r²SCAN": 1.153, "LDA": 1.146, "PBE0": 1.153, "ωB97M-V": 1.154, "Hartree–Fock": 1.166}, {"member": "Os", "r²SCAN": 1.159, "LDA": 1.152, "PBE0": 1.158, "ωB97M-V": 1.16, "Hartree–Fock": 1.17}, {"member": "Ir", "r²SCAN": 1.168, "LDA": 1.161, "PBE0": 1.167, "ωB97M-V": 1.169, "Hartree–Fock": 1.178, "MP2": 1.17, "CCSD(T)": 1.172}, {"member": "Pt", "r²SCAN": 1.182, "LDA": 1.175, "PBE0": 1.181, "ωB97M-V": 1.182, "Hartree–Fock": 1.191, "MP2": 1.183, "CCSD(T)": 1.185}, {"member": "Au", "r²SCAN": 1.203, "LDA": 1.197, "PBE0": 1.203, "ωB97M-V": 1.204, "Hartree–Fock": 1.213, "MP2": 1.205, "CCSD(T)": 1.207}, {"member": "Hg", "r²SCAN": 1.231, "LDA": 1.223, "PBE0": 1.23, "ωB97M-V": 1.231, "Hartree–Fock": 1.24, "MP2": 1.233, "CCSD(T)": 1.235}, {"member": "Tl", "r²SCAN": 1.247, "LDA": 1.238, "PBE0": 1.246, "ωB97M-V": 1.246, "Hartree–Fock": 1.261, "MP2": 1.245, "CCSD(T)": 1.249}, {"member": "Pb", "r²SCAN": 1.258, "LDA": 1.248, "PBE0": 1.257, "ωB97M-V": 1.258, "Hartree–Fock": 1.275, "MP2": 1.256, "CCSD(T)": 1.26}, {"member": "Bi", "r²SCAN": 1.272, "LDA": 1.261, "PBE0": 1.27, "ωB97M-V": 1.272, "Hartree–Fock": 1.29, "MP2": 1.268, "CCSD(T)": 1.273}], "agreement": {"margin": 0.005, "all methods but Hartree–Fock": {"on_each_member's_sign": {"agree": 67, "disagree": 0}, "on_each_pair's_order": {"agree": 2127, "disagree": 0, "too_close_to_tell": 84}}, "all methods": {"on_each_member's_sign": {"agree": 67, "disagree": 0}, "on_each_pair's_order": {"agree": 2114, "disagree": 1, "too_close_to_tell": 96}}, "LDA against r²SCAN": {"on_each_member's_sign": {"agree": 67, "disagree": 0}, "on_each_pair's_order": {"agree": 2143, "disagree": 0, "too_close_to_tell": 68}, "mean_difference": -0.00739, "mean_absolute_difference_as_percent_of_the_mean_size": 0.7, "mean_absolute_difference_in_changes_between_members_as_percent_of_their_mean_size": 1.0}, "PBE0 against r²SCAN": {"on_each_member's_sign": {"agree": 67, "disagree": 0}, "on_each_pair's_order": {"agree": 2144, "disagree": 0, "too_close_to_tell": 67}, "mean_difference": -0.000388, "mean_absolute_difference_as_percent_of_the_mean_size": 0.1, "mean_absolute_difference_in_changes_between_members_as_percent_of_their_mean_size": 0.5}, "ωB97M-V against r²SCAN": {"on_each_member's_sign": {"agree": 67, "disagree": 0}, "on_each_pair's_order": {"agree": 2142, "disagree": 0, "too_close_to_tell": 69}, "mean_difference": 0.000642, "mean_absolute_difference_as_percent_of_the_mean_size": 0.1, "mean_absolute_difference_in_changes_between_members_as_percent_of_their_mean_size": 0.7}, "MP2 against r²SCAN": {"on_each_member's_sign": {"agree": 64, "disagree": 0}, "on_each_pair's_order": {"agree": 1951, "disagree": 0, "too_close_to_tell": 65}, "mean_difference": -0.00139, "mean_absolute_difference_as_percent_of_the_mean_size": 0.2, "mean_absolute_difference_in_changes_between_members_as_percent_of_their_mean_size": 1.5}, "CCSD(T) against r²SCAN": {"on_each_member's_sign": {"agree": 64, "disagree": 0}, "on_each_pair's_order": {"agree": 1955, "disagree": 0, "too_close_to_tell": 61}, "mean_difference": 0.0022, "mean_absolute_difference_as_percent_of_the_mean_size": 0.2, "mean_absolute_difference_in_changes_between_members_as_percent_of_their_mean_size": 1.0}, "Hartree–Fock against r²SCAN": {"on_each_member's_sign": {"agree": 67, "disagree": 0}, "on_each_pair's_order": {"agree": 2126, "disagree": 0, "too_close_to_tell": 85}, "mean_difference": 0.0134, "mean_absolute_difference_as_percent_of_the_mean_size": 1.3, "mean_absolute_difference_in_changes_between_members_as_percent_of_their_mean_size": 3.1}}}, {"quantity": "the closest approach at 100 eV less the ZBL formula's, in % of that", "methods_and_checks": ["All-electron calculations in PySCF, spin-unrestricted, with scalar relativity (spin-free X2C), Gaussian nuclei, density fitting and no spin–orbit coupling. The basis is Dyall's uncontracted all-electron triple-zeta one, to which we added even-tempered diffuse functions, and d and f functions in its gaps. It has no counterpoise correction. Of the functionals, r²SCAN is the main one, and only ωB97M-V has a term for dispersion. At each distance r²SCAN searched the spins and the numbers of filled σ, π, δ and φ orbitals, in the like double-zeta basis, with real orbitals and the symmetry C2v. It moved one electron at a time, tried the neighbouring distances' configurations and orbitals, and tried opposite spins on the two atoms. The other methods ranked up to twelve of its configurations within 2 eV of its lowest, in that basis. Its own lowest few and each of theirs were then run in the triple-zeta basis, where each method gives its lowest. They all start from r²SCAN's orbitals, so they can miss a state that it puts higher or lacks, as where Hartree–Fock would part the two spins further, or slide into another of the same symmetry. No solution's stability was tested, so one may be a saddle point, and too high. For each free atom, up to eight within 2 eV were run in every method. A d-block atom was also run from every high-spin filling of its s and d orbitals, and of their hybrids. Under about 100 eV, Hartree–Fock then made a like search of its own for the pair, and gives the lower of its two results. MP2 and CCSD(T) weren't run on that search's states. Since r²SCAN doesn't keep Tc's d⁵s², every method, with MP2 and CCSD(T), was also run under about 15 eV from the free atoms' Hartree–Fock orbitals, with Tc in that state and any spins opposed, and gives its lowest result. The turning point of a head-on collision with that energy in the centre-of-mass frame, by interpolating each method's energies. MP2 and CCSD(T) freeze the inner shells of heavy pairs. Hartree–Fock has no correlation, so it's also tallied apart. Pairs of noble gases missed our check against 26 curves of 14 pairs, which were fitted to the scattering of fast beams between 1954 and 1974, and mostly come from one review (Leonas, Sov. Phys. Usp. 15, 266 (1973)). At the middles of those curves, from 0.4 to 78 eV, r²SCAN's closest approach is off by a mean 5.4% (the mark was 5%, the signed mean is +3.7% and the worst 13%), CCSD(T)'s by 5.4% and the ZBL formula's by 9.7%. In its changes between pairs, of a mean 0.61 Å, r²SCAN is off by 21% (the mark was a third), with the right sign in 219 of the 222 over 0.1 Å. Other pairs are unchecked."], "members": [{"member": "He", "r²SCAN": -3.8, "LDA": -4.3, "PBE0": -3.9, "ωB97M-V": -3.9, "Hartree–Fock": -3.1, "MP2": -3.8, "CCSD(T)": -3.7}, {"member": "Li", "r²SCAN": -3.4, "LDA": -4.2, "PBE0": -3.5, "ωB97M-V": -3.5, "Hartree–Fock": -2.4, "MP2": -3.5, "CCSD(T)": -3.4}, {"member": "Be", "r²SCAN": -3.5, "LDA": -4.2, "PBE0": -3.5, "ωB97M-V": -3.4, "Hartree–Fock": -2.3, "MP2": -3.4, "CCSD(T)": -3.2}, {"member": "B", "r²SCAN": -5.0, "LDA": -5.9, "PBE0": -5.1, "ωB97M-V": -5.1, "Hartree–Fock": -4.0, "MP2": -5.1, "CCSD(T)": -4.9}, {"member": "C", "r²SCAN": -6.8, "LDA": -7.5, "PBE0": -7.0, "ωB97M-V": -6.9, "Hartree–Fock": -6.0, "MP2": -6.8, "CCSD(T)": -6.6}, {"member": "N", "r²SCAN": -8.9, "LDA": -9.5, "PBE0": -9.0, "ωB97M-V": -9.0, "Hartree–Fock": -8.0, "MP2": -8.9, "CCSD(T)": -8.7}, {"member": "O", "r²SCAN": -10.2, "LDA": -10.8, "PBE0": -10.3, "ωB97M-V": -10.2, "Hartree–Fock": -9.5, "MP2": -10.2, "CCSD(T)": -10.1}, {"member": "F", "r²SCAN": -9.2, "LDA": -9.9, "PBE0": -9.3, "ωB97M-V": -9.3, "Hartree–Fock": -8.6, "MP2": -9.3, "CCSD(T)": -9.2}, {"member": "Ne", "r²SCAN": -4.6, "LDA": -5.4, "PBE0": -4.8, "ωB97M-V": -4.7, "Hartree–Fock": -3.9, "MP2": -4.6, "CCSD(T)": -4.6}, {"member": "Na", "r²SCAN": -1.7, "LDA": -2.5, "PBE0": -1.8, "ωB97M-V": -1.7, "Hartree–Fock": -0.5, "MP2": -1.6, "CCSD(T)": -1.5}, {"member": "Mg", "r²SCAN": 0.0, "LDA": -0.8, "PBE0": -0.1, "ωB97M-V": 0.0, "Hartree–Fock": 1.2, "MP2": 0.0, "CCSD(T)": 0.1}, {"member": "Al", "r²SCAN": -0.6, "LDA": -1.4, "PBE0": -0.7, "ωB97M-V": -0.6, "Hartree–Fock": 0.7, "MP2": -0.6, "CCSD(T)": -0.5}, {"member": "Si", "r²SCAN": -1.3, "LDA": -2.1, "PBE0": -1.4, "ωB97M-V": -1.3, "Hartree–Fock": -0.1, "MP2": -1.4, "CCSD(T)": -1.2}, {"member": "P", "r²SCAN": -2.0, "LDA": -2.8, "PBE0": -2.0, "ωB97M-V": -2.0, "Hartree–Fock": -0.6, "MP2": -2.0, "CCSD(T)": -1.7}, {"member": "S", "r²SCAN": -2.7, "LDA": -3.4, "PBE0": -2.7, "ωB97M-V": -2.6, "Hartree–Fock": -1.3, "MP2": -2.7, "CCSD(T)": -2.4}, {"member": "Cl", "r²SCAN": -2.8, "LDA": -3.5, "PBE0": -2.8, "ωB97M-V": -2.7, "Hartree–Fock": -1.5, "MP2": -2.8, "CCSD(T)": -2.5}, {"member": "Ar", "r²SCAN": -1.9, "LDA": -2.6, "PBE0": -1.9, "ωB97M-V": -1.8, "Hartree–Fock": -0.5, "MP2": -1.9, "CCSD(T)": -1.5}, {"member": "K", "r²SCAN": -2.8, "LDA": -3.5, "PBE0": -2.8, "ωB97M-V": -2.7, "Hartree–Fock": -1.1, "MP2": -2.8, "CCSD(T)": -2.4}, {"member": "Ca", "r²SCAN": -4.7, "LDA": -5.4, "PBE0": -4.6, "ωB97M-V": -4.4, "Hartree–Fock": -2.9, "MP2": -4.6, "CCSD(T)": -4.2}, {"member": "Sc", "r²SCAN": -7.3, "LDA": -8.0, "PBE0": -7.2, "ωB97M-V": -7.1, "Hartree–Fock": -5.6, "MP2": -7.5, "CCSD(T)": -6.9}, {"member": "Ti", "r²SCAN": -8.9, "LDA": -9.6, "PBE0": -9.0, "ωB97M-V": -8.8, "Hartree–Fock": -7.5, "MP2": -9.2, "CCSD(T)": -8.7}, {"member": "V", "r²SCAN": -10.2, "LDA": -10.8, "PBE0": -10.2, "ωB97M-V": -10.1, "Hartree–Fock": -8.8, "MP2": -10.6, "CCSD(T)": -10.1}, {"member": "Cr", "r²SCAN": -10.5, "LDA": -11.2, "PBE0": -10.5, "ωB97M-V": -10.5, "Hartree–Fock": -9.2, "MP2": -11.0, "CCSD(T)": -10.5}, {"member": "Mn", "r²SCAN": -10.7, "LDA": -11.4, "PBE0": -10.7, "ωB97M-V": -10.5, "Hartree–Fock": -9.1, "MP2": -11.1, "CCSD(T)": -10.5}, {"member": "Fe", "r²SCAN": -11.0, "LDA": -11.7, "PBE0": -11.0, "ωB97M-V": -10.9, "Hartree–Fock": -9.6, "MP2": -11.4, "CCSD(T)": -10.8}, {"member": "Co", "r²SCAN": -10.8, "LDA": -11.5, "PBE0": -10.8, "ωB97M-V": -10.7, "Hartree–Fock": -9.6, "MP2": -11.1, "CCSD(T)": -10.7}, {"member": "Ni", "r²SCAN": -10.3, "LDA": -10.8, "PBE0": -10.3, "ωB97M-V": -10.2, "Hartree–Fock": -9.2, "MP2": -10.4, "CCSD(T)": -10.2}, {"member": "Cu", "r²SCAN": -9.0, "LDA": -9.4, "PBE0": -8.9, "ωB97M-V": -8.9, "Hartree–Fock": -8.2, "MP2": -8.8, "CCSD(T)": -8.8}, {"member": "Zn", "r²SCAN": -7.0, "LDA": -7.5, "PBE0": -7.0, "ωB97M-V": -6.9, "Hartree–Fock": -5.9, "MP2": -7.0, "CCSD(T)": -6.8}, {"member": "Ga", "r²SCAN": -6.3, "LDA": -6.9, "PBE0": -6.2, "ωB97M-V": -6.2, "Hartree–Fock": -5.0, "MP2": -6.4, "CCSD(T)": -6.1}, {"member": "Ge", "r²SCAN": -5.5, "LDA": -6.2, "PBE0": -5.5, "ωB97M-V": -5.4, "Hartree–Fock": -4.2, "MP2": -5.7, "CCSD(T)": -5.4}, {"member": "As", "r²SCAN": -4.6, "LDA": -5.3, "PBE0": -4.6, "ωB97M-V": -4.5, "Hartree–Fock": -3.2, "MP2": -4.8, "CCSD(T)": -4.5}, {"member": "Br", "r²SCAN": -3.2, "LDA": -3.9, "PBE0": -3.2, "ωB97M-V": -3.1, "Hartree–Fock": -1.9, "MP2": -3.4, "CCSD(T)": -3.0}, {"member": "Kr", "r²SCAN": -1.8, "LDA": -2.5, "PBE0": -1.9, "ωB97M-V": -1.7, "Hartree–Fock": -0.5, "MP2": -2.0, "CCSD(T)": -1.6}, {"member": "Rb", "r²SCAN": -2.3, "LDA": -3.0, "PBE0": -2.3, "ωB97M-V": -2.2, "Hartree–Fock": -0.9, "MP2": -2.4, "CCSD(T)": -2.0}, {"member": "Sr", "r²SCAN": -3.5, "LDA": -4.0, "PBE0": -3.4, "ωB97M-V": -3.3, "Hartree–Fock": -2.0, "MP2": -3.5, "CCSD(T)": -3.1}, {"member": "Y", "r²SCAN": -5.4, "LDA": -6.0, "PBE0": -5.4, "ωB97M-V": -5.3, "Hartree–Fock": -4.1, "MP2": -5.6, "CCSD(T)": -5.1}, {"member": "Zr", "r²SCAN": -6.6, "LDA": -7.2, "PBE0": -6.7, "ωB97M-V": -6.6, "Hartree–Fock": -5.6, "MP2": -6.8, "CCSD(T)": -6.4}, {"member": "Nb", "r²SCAN": -7.4, "LDA": -8.0, "PBE0": -7.5, "ωB97M-V": -7.4, "Hartree–Fock": -6.4, "MP2": -7.6, "CCSD(T)": -7.3}, {"member": "Mo", "r²SCAN": -7.5, "LDA": -8.1, "PBE0": -7.6, "ωB97M-V": -7.6, "Hartree–Fock": -6.5, "MP2": -7.8, "CCSD(T)": -7.4}, {"member": "Tc", "r²SCAN": -7.6, "LDA": -8.2, "PBE0": -7.7, "ωB97M-V": -7.6, "Hartree–Fock": -6.6, "MP2": -7.8, "CCSD(T)": -7.5}, {"member": "Ru", "r²SCAN": -7.6, "LDA": -8.1, "PBE0": -7.6, "ωB97M-V": -7.6, "Hartree–Fock": -6.7, "MP2": -7.8, "CCSD(T)": -7.5}, {"member": "Rh", "r²SCAN": -7.2, "LDA": -7.7, "PBE0": -7.2, "ωB97M-V": -7.2, "Hartree–Fock": -6.4, "MP2": -7.3, "CCSD(T)": -7.1}, {"member": "Pd", "r²SCAN": -6.2, "LDA": -6.7, "PBE0": -6.3, "ωB97M-V": -6.1, "Hartree–Fock": -5.6, "MP2": -6.3, "CCSD(T)": -6.1}, {"member": "Ag", "r²SCAN": -4.6, "LDA": -5.1, "PBE0": -4.6, "ωB97M-V": -4.5, "Hartree–Fock": -3.7, "MP2": -4.7, "CCSD(T)": -4.5}, {"member": "Cd", "r²SCAN": -2.6, "LDA": -3.3, "PBE0": -2.7, "ωB97M-V": -2.6, "Hartree–Fock": -1.7, "MP2": -2.7, "CCSD(T)": -2.4}, {"member": "In", "r²SCAN": -1.7, "LDA": -2.5, "PBE0": -1.8, "ωB97M-V": -1.7, "Hartree–Fock": -0.4, "MP2": -2.0, "CCSD(T)": -1.6}, {"member": "Sn", "r²SCAN": -1.1, "LDA": -1.9, "PBE0": -1.2, "ωB97M-V": -1.1, "Hartree–Fock": 0.3, "MP2": -1.2, "CCSD(T)": -0.9}, {"member": "Sb", "r²SCAN": -0.4, "LDA": -1.3, "PBE0": -0.5, "ωB97M-V": -0.4, "Hartree–Fock": 1.1, "MP2": -0.6, "CCSD(T)": -0.2}, {"member": "Te", "r²SCAN": 0.0, "LDA": -0.8, "PBE0": 0.0, "ωB97M-V": 0.1, "Hartree–Fock": 1.4, "MP2": -0.2, "CCSD(T)": 0.2}, {"member": "I", "r²SCAN": 0.5, "LDA": -0.3, "PBE0": 0.5, "ωB97M-V": 0.7, "Hartree–Fock": 2.0, "MP2": 0.4, "CCSD(T)": 0.8}, {"member": "Cs", "r²SCAN": 0.2, "LDA": -0.5, "PBE0": 0.2, "ωB97M-V": 0.3, "Hartree–Fock": 2.0, "MP2": 0.2, "CCSD(T)": 0.6}, {"member": "Ba", "r²SCAN": -1.8, "LDA": -2.4, "PBE0": -1.7, "ωB97M-V": -1.5, "Hartree–Fock": 0.2, "MP2": -1.5, "CCSD(T)": -1.1}, {"member": "La", "r²SCAN": -4.3, "LDA": -5.0, "PBE0": -4.2, "ωB97M-V": -4.1, "Hartree–Fock": -2.3, "MP2": -4.2, "CCSD(T)": -3.7}, {"member": "Lu", "r²SCAN": -10.7, "LDA": -11.2, "PBE0": -10.6, "ωB97M-V": -10.5, "Hartree–Fock": -9.4, "MP2": -11.3, "CCSD(T)": -10.6}, {"member": "Hf", "r²SCAN": -10.8, "LDA": -11.3, "PBE0": -10.8, "ωB97M-V": -10.7, "Hartree–Fock": -9.7, "MP2": -11.3, "CCSD(T)": -10.7}, {"member": "Ta", "r²SCAN": -10.9, "LDA": -11.4, "PBE0": -10.9, "ωB97M-V": -10.8, "Hartree–Fock": -9.9}, {"member": "W", "r²SCAN": -10.5, "LDA": -11.1, "PBE0": -10.5, "ωB97M-V": -10.5, "Hartree–Fock": -9.5, "MP2": -10.8, "CCSD(T)": -10.5}, {"member": "Re", "r²SCAN": -10.0, "LDA": -10.5, "PBE0": -10.0, "ωB97M-V": -9.9, "Hartree–Fock": -9.0}, {"member": "Os", "r²SCAN": -9.7, "LDA": -10.2, "PBE0": -9.7, "ωB97M-V": -9.6, "Hartree–Fock": -8.8}, {"member": "Ir", "r²SCAN": -9.1, "LDA": -9.6, "PBE0": -9.2, "ωB97M-V": -9.1, "Hartree–Fock": -8.3, "MP2": -9.0, "CCSD(T)": -8.8}, {"member": "Pt", "r²SCAN": -8.2, "LDA": -8.7, "PBE0": -8.2, "ωB97M-V": -8.2, "Hartree–Fock": -7.4, "MP2": -8.1, "CCSD(T)": -8.0}, {"member": "Au", "r²SCAN": -6.6, "LDA": -7.2, "PBE0": -6.7, "ωB97M-V": -6.6, "Hartree–Fock": -5.9, "MP2": -6.5, "CCSD(T)": -6.4}, {"member": "Hg", "r²SCAN": -4.6, "LDA": -5.2, "PBE0": -4.7, "ωB97M-V": -4.7, "Hartree–Fock": -3.9, "MP2": -4.5, "CCSD(T)": -4.3}, {"member": "Tl", "r²SCAN": -3.5, "LDA": -4.2, "PBE0": -3.6, "ωB97M-V": -3.6, "Hartree–Fock": -2.4, "MP2": -3.6, "CCSD(T)": -3.3}, {"member": "Pb", "r²SCAN": -2.8, "LDA": -3.5, "PBE0": -2.9, "ωB97M-V": -2.8, "Hartree–Fock": -1.5, "MP2": -3.0, "CCSD(T)": -2.6}, {"member": "Bi", "r²SCAN": -1.8, "LDA": -2.7, "PBE0": -1.9, "ωB97M-V": -1.8, "Hartree–Fock": -0.4, "MP2": -2.1, "CCSD(T)": -1.8}], "agreement": {"margin": 0.5, "all methods but Hartree–Fock": {"on_each_member's_sign": {"agree": 61, "disagree": 0, "too_close_to_tell": 6}, "on_each_pair's_order": {"agree": 1979, "disagree": 0, "too_close_to_tell": 232}}, "all methods": {"on_each_member's_sign": {"agree": 53, "disagree": 4, "too_close_to_tell": 10}, "on_each_pair's_order": {"agree": 1948, "disagree": 1, "too_close_to_tell": 262}}, "LDA against r²SCAN": {"on_each_member's_sign": {"agree": 62, "disagree": 0, "too_close_to_tell": 5}, "on_each_pair's_order": {"agree": 1999, "disagree": 0, "too_close_to_tell": 212}, "mean_difference": -0.657, "mean_absolute_difference_as_percent_of_the_mean_size": 11.9, "mean_absolute_difference_in_changes_between_members_as_percent_of_their_mean_size": 3.2}, "PBE0 against r²SCAN": {"on_each_member's_sign": {"agree": 62, "disagree": 0, "too_close_to_tell": 5}, "on_each_pair's_order": {"agree": 2000, "disagree": 0, "too_close_to_tell": 211}, "mean_difference": -0.0343, "mean_absolute_difference_as_percent_of_the_mean_size": 1.1, "mean_absolute_difference_in_changes_between_members_as_percent_of_their_mean_size": 1.9}, "ωB97M-V against r²SCAN": {"on_each_member's_sign": {"agree": 62, "disagree": 0, "too_close_to_tell": 5}, "on_each_pair's_order": {"agree": 2001, "disagree": 0, "too_close_to_tell": 210}, "mean_difference": 0.0522, "mean_absolute_difference_as_percent_of_the_mean_size": 1.5, "mean_absolute_difference_in_changes_between_members_as_percent_of_their_mean_size": 2.5}, "MP2 against r²SCAN": {"on_each_member's_sign": {"agree": 59, "disagree": 0, "too_close_to_tell": 5}, "on_each_pair's_order": {"agree": 1820, "disagree": 0, "too_close_to_tell": 196}, "mean_difference": -0.114, "mean_absolute_difference_as_percent_of_the_mean_size": 2.9, "mean_absolute_difference_in_changes_between_members_as_percent_of_their_mean_size": 4.9}, "CCSD(T) against r²SCAN": {"on_each_member's_sign": {"agree": 58, "disagree": 0, "too_close_to_tell": 6}, "on_each_pair's_order": {"agree": 1820, "disagree": 0, "too_close_to_tell": 196}, "mean_difference": 0.197, "mean_absolute_difference_as_percent_of_the_mean_size": 3.7, "mean_absolute_difference_in_changes_between_members_as_percent_of_their_mean_size": 3.7}, "Hartree–Fock against r²SCAN": {"on_each_member's_sign": {"agree": 53, "disagree": 1, "too_close_to_tell": 13}, "on_each_pair's_order": {"agree": 1963, "disagree": 0, "too_close_to_tell": 248}, "mean_difference": 1.19, "mean_absolute_difference_as_percent_of_the_mean_size": 21.4, "mean_absolute_difference_in_changes_between_members_as_percent_of_their_mean_size": 9.1}}}, {"quantity": "the closest approach at 1000 eV, in Å", "methods_and_checks": ["All-electron calculations in PySCF, spin-unrestricted, with scalar relativity (spin-free X2C), Gaussian nuclei, density fitting and no spin–orbit coupling. The basis is Dyall's uncontracted all-electron triple-zeta one, to which we added even-tempered diffuse functions, and d and f functions in its gaps. It has no counterpoise correction. Of the functionals, r²SCAN is the main one, and only ωB97M-V has a term for dispersion. At each distance r²SCAN searched the spins and the numbers of filled σ, π, δ and φ orbitals, in the like double-zeta basis, with real orbitals and the symmetry C2v. It moved one electron at a time, tried the neighbouring distances' configurations and orbitals, and tried opposite spins on the two atoms. The other methods ranked up to twelve of its configurations within 2 eV of its lowest, in that basis. Its own lowest few and each of theirs were then run in the triple-zeta basis, where each method gives its lowest. They all start from r²SCAN's orbitals, so they can miss a state that it puts higher or lacks, as where Hartree–Fock would part the two spins further, or slide into another of the same symmetry. No solution's stability was tested, so one may be a saddle point, and too high. For each free atom, up to eight within 2 eV were run in every method. A d-block atom was also run from every high-spin filling of its s and d orbitals, and of their hybrids. Under about 100 eV, Hartree–Fock then made a like search of its own for the pair, and gives the lower of its two results. MP2 and CCSD(T) weren't run on that search's states. Since r²SCAN doesn't keep Tc's d⁵s², every method, with MP2 and CCSD(T), was also run under about 15 eV from the free atoms' Hartree–Fock orbitals, with Tc in that state and any spins opposed, and gives its lowest result. The turning point of a head-on collision with that energy in the centre-of-mass frame, by interpolating each method's energies. MP2 and CCSD(T) freeze the inner shells of heavy pairs. Hartree–Fock has no correlation, so it's also tallied apart. Pairs of noble gases missed our check against 26 curves of 14 pairs, which were fitted to the scattering of fast beams between 1954 and 1974, and mostly come from one review (Leonas, Sov. Phys. Usp. 15, 266 (1973)). At the middles of those curves, from 0.4 to 78 eV, r²SCAN's closest approach is off by a mean 5.4% (the mark was 5%, the signed mean is +3.7% and the worst 13%), CCSD(T)'s by 5.4% and the ZBL formula's by 9.7%. In its changes between pairs, of a mean 0.61 Å, r²SCAN is off by 21% (the mark was a third), with the right sign in 219 of the 222 over 0.1 Å. Other pairs are unchecked."], "members": [{"member": "He", "r²SCAN": 0.265, "LDA": 0.265, "PBE0": 0.265, "ωB97M-V": 0.265, "Hartree–Fock": 0.266, "MP2": 0.265, "CCSD(T)": 0.265}, {"member": "Li", "r²SCAN": 0.318, "LDA": 0.318, "PBE0": 0.318, "ωB97M-V": 0.318, "Hartree–Fock": 0.319, "MP2": 0.318, "CCSD(T)": 0.318}, {"member": "Be", "r²SCAN": 0.354, "LDA": 0.353, "PBE0": 0.354, "ωB97M-V": 0.354, "Hartree–Fock": 0.355, "MP2": 0.354, "CCSD(T)": 0.354}, {"member": "B", "r²SCAN": 0.38, "LDA": 0.379, "PBE0": 0.38, "ωB97M-V": 0.38, "Hartree–Fock": 0.381, "MP2": 0.38, "CCSD(T)": 0.38}, {"member": "C", "r²SCAN": 0.401, "LDA": 0.401, "PBE0": 0.401, "ωB97M-V": 0.401, "Hartree–Fock": 0.402, "MP2": 0.402, "CCSD(T)": 0.402}, {"member": "N", "r²SCAN": 0.421, "LDA": 0.42, "PBE0": 0.421, "ωB97M-V": 0.421, "Hartree–Fock": 0.422, "MP2": 0.421, "CCSD(T)": 0.421}, {"member": "O", "r²SCAN": 0.44, "LDA": 0.439, "PBE0": 0.44, "ωB97M-V": 0.44, "Hartree–Fock": 0.44, "MP2": 0.44, "CCSD(T)": 0.44}, {"member": "F", "r²SCAN": 0.458, "LDA": 0.457, "PBE0": 0.458, "ωB97M-V": 0.458, "Hartree–Fock": 0.459, "MP2": 0.458, "CCSD(T)": 0.458}, {"member": "Ne", "r²SCAN": 0.476, "LDA": 0.475, "PBE0": 0.476, "ωB97M-V": 0.476, "Hartree–Fock": 0.477, "MP2": 0.476, "CCSD(T)": 0.477}, {"member": "Na", "r²SCAN": 0.491, "LDA": 0.49, "PBE0": 0.491, "ωB97M-V": 0.491, "Hartree–Fock": 0.491, "MP2": 0.491, "CCSD(T)": 0.491}, {"member": "Mg", "r²SCAN": 0.503, "LDA": 0.502, "PBE0": 0.502, "ωB97M-V": 0.503, "Hartree–Fock": 0.503, "MP2": 0.503, "CCSD(T)": 0.503}, {"member": "Al", "r²SCAN": 0.513, "LDA": 0.511, "PBE0": 0.512, "ωB97M-V": 0.513, "Hartree–Fock": 0.514, "MP2": 0.512, "CCSD(T)": 0.513}, {"member": "Si", "r²SCAN": 0.522, "LDA": 0.521, "PBE0": 0.522, "ωB97M-V": 0.522, "Hartree–Fock": 0.523, "MP2": 0.522, "CCSD(T)": 0.522}, {"member": "P", "r²SCAN": 0.532, "LDA": 0.53, "PBE0": 0.531, "ωB97M-V": 0.532, "Hartree–Fock": 0.533, "MP2": 0.532, "CCSD(T)": 0.532}, {"member": "S", "r²SCAN": 0.541, "LDA": 0.54, "PBE0": 0.541, "ωB97M-V": 0.541, "Hartree–Fock": 0.542, "MP2": 0.541, "CCSD(T)": 0.541}, {"member": "Cl", "r²SCAN": 0.55, "LDA": 0.549, "PBE0": 0.55, "ωB97M-V": 0.55, "Hartree–Fock": 0.552, "MP2": 0.551, "CCSD(T)": 0.551}, {"member": "Ar", "r²SCAN": 0.56, "LDA": 0.559, "PBE0": 0.56, "ωB97M-V": 0.56, "Hartree–Fock": 0.561, "MP2": 0.56, "CCSD(T)": 0.561}, {"member": "K", "r²SCAN": 0.567, "LDA": 0.566, "PBE0": 0.567, "ωB97M-V": 0.567, "Hartree–Fock": 0.569, "MP2": 0.568, "CCSD(T)": 0.568}, {"member": "Ca", "r²SCAN": 0.573, "LDA": 0.572, "PBE0": 0.573, "ωB97M-V": 0.574, "Hartree–Fock": 0.575, "MP2": 0.574, "CCSD(T)": 0.574}, {"member": "Sc", "r²SCAN": 0.578, "LDA": 0.577, "PBE0": 0.578, "ωB97M-V": 0.579, "Hartree–Fock": 0.58, "MP2": 0.579, "CCSD(T)": 0.579}, {"member": "Ti", "r²SCAN": 0.583, "LDA": 0.582, "PBE0": 0.583, "ωB97M-V": 0.583, "Hartree–Fock": 0.585, "MP2": 0.584, "CCSD(T)": 0.584}, {"member": "V", "r²SCAN": 0.588, "LDA": 0.587, "PBE0": 0.588, "ωB97M-V": 0.588, "Hartree–Fock": 0.589, "MP2": 0.588, "CCSD(T)": 0.588}, {"member": "Cr", "r²SCAN": 0.592, "LDA": 0.591, "PBE0": 0.592, "ωB97M-V": 0.592, "Hartree–Fock": 0.594, "MP2": 0.593, "CCSD(T)": 0.593}, {"member": "Mn", "r²SCAN": 0.596, "LDA": 0.594, "PBE0": 0.596, "ωB97M-V": 0.596, "Hartree–Fock": 0.597, "MP2": 0.596, "CCSD(T)": 0.596}, {"member": "Fe", "r²SCAN": 0.598, "LDA": 0.597, "PBE0": 0.598, "ωB97M-V": 0.598, "Hartree–Fock": 0.599, "MP2": 0.598, "CCSD(T)": 0.598}, {"member": "Co", "r²SCAN": 0.6, "LDA": 0.599, "PBE0": 0.6, "ωB97M-V": 0.6, "Hartree–Fock": 0.601, "MP2": 0.6, "CCSD(T)": 0.601}, {"member": "Ni", "r²SCAN": 0.603, "LDA": 0.602, "PBE0": 0.602, "ωB97M-V": 0.603, "Hartree–Fock": 0.603, "MP2": 0.603, "CCSD(T)": 0.603}, {"member": "Cu", "r²SCAN": 0.606, "LDA": 0.605, "PBE0": 0.606, "ωB97M-V": 0.606, "Hartree–Fock": 0.606, "MP2": 0.606, "CCSD(T)": 0.606}, {"member": "Zn", "r²SCAN": 0.61, "LDA": 0.609, "PBE0": 0.61, "ωB97M-V": 0.61, "Hartree–Fock": 0.61, "MP2": 0.61, "CCSD(T)": 0.61}, {"member": "Ga", "r²SCAN": 0.613, "LDA": 0.612, "PBE0": 0.613, "ωB97M-V": 0.614, "Hartree–Fock": 0.614, "MP2": 0.614, "CCSD(T)": 0.614}, {"member": "Ge", "r²SCAN": 0.618, "LDA": 0.617, "PBE0": 0.618, "ωB97M-V": 0.618, "Hartree–Fock": 0.619, "MP2": 0.618, "CCSD(T)": 0.618}, {"member": "As", "r²SCAN": 0.623, "LDA": 0.622, "PBE0": 0.623, "ωB97M-V": 0.623, "Hartree–Fock": 0.624, "MP2": 0.623, "CCSD(T)": 0.623}, {"member": "Br", "r²SCAN": 0.636, "LDA": 0.634, "PBE0": 0.635, "ωB97M-V": 0.636, "Hartree–Fock": 0.637, "MP2": 0.635, "CCSD(T)": 0.636}, {"member": "Kr", "r²SCAN": 0.643, "LDA": 0.642, "PBE0": 0.643, "ωB97M-V": 0.643, "Hartree–Fock": 0.645, "MP2": 0.643, "CCSD(T)": 0.644}, {"member": "Rb", "r²SCAN": 0.65, "LDA": 0.648, "PBE0": 0.649, "ωB97M-V": 0.65, "Hartree–Fock": 0.651, "MP2": 0.65, "CCSD(T)": 0.65}, {"member": "Sr", "r²SCAN": 0.656, "LDA": 0.654, "PBE0": 0.655, "ωB97M-V": 0.656, "Hartree–Fock": 0.657, "MP2": 0.656, "CCSD(T)": 0.656}, {"member": "Y", "r²SCAN": 0.661, "LDA": 0.659, "PBE0": 0.66, "ωB97M-V": 0.661, "Hartree–Fock": 0.662, "MP2": 0.661, "CCSD(T)": 0.661}, {"member": "Zr", "r²SCAN": 0.665, "LDA": 0.664, "PBE0": 0.665, "ωB97M-V": 0.665, "Hartree–Fock": 0.667, "MP2": 0.666, "CCSD(T)": 0.666}, {"member": "Nb", "r²SCAN": 0.67, "LDA": 0.669, "PBE0": 0.67, "ωB97M-V": 0.67, "Hartree–Fock": 0.672, "MP2": 0.67, "CCSD(T)": 0.671}, {"member": "Mo", "r²SCAN": 0.675, "LDA": 0.673, "PBE0": 0.675, "ωB97M-V": 0.675, "Hartree–Fock": 0.676, "MP2": 0.675, "CCSD(T)": 0.675}, {"member": "Tc", "r²SCAN": 0.679, "LDA": 0.677, "PBE0": 0.679, "ωB97M-V": 0.679, "Hartree–Fock": 0.68, "MP2": 0.679, "CCSD(T)": 0.679}, {"member": "Ru", "r²SCAN": 0.683, "LDA": 0.681, "PBE0": 0.683, "ωB97M-V": 0.683, "Hartree–Fock": 0.684, "MP2": 0.683, "CCSD(T)": 0.683}, {"member": "Rh", "r²SCAN": 0.687, "LDA": 0.685, "PBE0": 0.686, "ωB97M-V": 0.687, "Hartree–Fock": 0.688, "MP2": 0.687, "CCSD(T)": 0.687}, {"member": "Pd", "r²SCAN": 0.691, "LDA": 0.689, "PBE0": 0.69, "ωB97M-V": 0.691, "Hartree–Fock": 0.692, "MP2": 0.691, "CCSD(T)": 0.691}, {"member": "Ag", "r²SCAN": 0.695, "LDA": 0.693, "PBE0": 0.694, "ωB97M-V": 0.695, "Hartree–Fock": 0.696, "MP2": 0.695, "CCSD(T)": 0.695}, {"member": "Cd", "r²SCAN": 0.698, "LDA": 0.697, "PBE0": 0.698, "ωB97M-V": 0.698, "Hartree–Fock": 0.7, "MP2": 0.699, "CCSD(T)": 0.699}, {"member": "In", "r²SCAN": 0.701, "LDA": 0.699, "PBE0": 0.701, "ωB97M-V": 0.701, "Hartree–Fock": 0.703, "MP2": 0.701, "CCSD(T)": 0.701}, {"member": "Sn", "r²SCAN": 0.703, "LDA": 0.702, "PBE0": 0.703, "ωB97M-V": 0.704, "Hartree–Fock": 0.705}, {"member": "Sb", "r²SCAN": 0.706, "LDA": 0.704, "PBE0": 0.706, "ωB97M-V": 0.706, "Hartree–Fock": 0.708}, {"member": "Te", "r²SCAN": 0.709, "LDA": 0.707, "PBE0": 0.709, "ωB97M-V": 0.709, "Hartree–Fock": 0.711, "MP2": 0.71, "CCSD(T)": 0.71}, {"member": "I", "r²SCAN": 0.712, "LDA": 0.71, "PBE0": 0.712, "ωB97M-V": 0.712, "Hartree–Fock": 0.715, "MP2": 0.713, "CCSD(T)": 0.713}, {"member": "Cs", "r²SCAN": 0.716, "LDA": 0.714, "PBE0": 0.716, "ωB97M-V": 0.716, "Hartree–Fock": 0.719, "MP2": 0.716, "CCSD(T)": 0.717}, {"member": "Ba", "r²SCAN": 0.715, "LDA": 0.713, "PBE0": 0.715, "ωB97M-V": 0.715, "Hartree–Fock": 0.719, "MP2": 0.716, "CCSD(T)": 0.716}, {"member": "La", "r²SCAN": 0.713, "LDA": 0.711, "PBE0": 0.713, "ωB97M-V": 0.713, "Hartree–Fock": 0.716, "MP2": 0.714, "CCSD(T)": 0.714}, {"member": "Lu", "r²SCAN": 0.702, "LDA": 0.7, "PBE0": 0.702, "ωB97M-V": 0.702, "Hartree–Fock": 0.702, "MP2": 0.701, "CCSD(T)": 0.701}, {"member": "Hf", "r²SCAN": 0.705, "LDA": 0.704, "PBE0": 0.705, "ωB97M-V": 0.705, "Hartree–Fock": 0.706, "MP2": 0.704, "CCSD(T)": 0.705}, {"member": "Ta", "r²SCAN": 0.709, "LDA": 0.708, "PBE0": 0.709, "ωB97M-V": 0.709, "Hartree–Fock": 0.71}, {"member": "W", "r²SCAN": 0.713, "LDA": 0.712, "PBE0": 0.713, "ωB97M-V": 0.713, "Hartree–Fock": 0.714}, {"member": "Re", "r²SCAN": 0.717, "LDA": 0.716, "PBE0": 0.717, "ωB97M-V": 0.717, "Hartree–Fock": 0.718}, {"member": "Os", "r²SCAN": 0.722, "LDA": 0.72, "PBE0": 0.721, "ωB97M-V": 0.722, "Hartree–Fock": 0.723}, {"member": "Ir", "r²SCAN": 0.726, "LDA": 0.725, "PBE0": 0.726, "ωB97M-V": 0.726, "Hartree–Fock": 0.727}, {"member": "Pt", "r²SCAN": 0.731, "LDA": 0.729, "PBE0": 0.73, "ωB97M-V": 0.731, "Hartree–Fock": 0.732}, {"member": "Au", "r²SCAN": 0.736, "LDA": 0.734, "PBE0": 0.735, "ωB97M-V": 0.736, "Hartree–Fock": 0.737}, {"member": "Hg", "r²SCAN": 0.741, "LDA": 0.739, "PBE0": 0.74, "ωB97M-V": 0.741, "Hartree–Fock": 0.742}, {"member": "Tl", "r²SCAN": 0.744, "LDA": 0.743, "PBE0": 0.744, "ωB97M-V": 0.744, "Hartree–Fock": 0.746}, {"member": "Pb", "r²SCAN": 0.748, "LDA": 0.746, "PBE0": 0.748, "ωB97M-V": 0.748, "Hartree–Fock": 0.749, "MP2": 0.748, "CCSD(T)": 0.748}, {"member": "Bi", "r²SCAN": 0.752, "LDA": 0.75, "PBE0": 0.751, "ωB97M-V": 0.752, "Hartree–Fock": 0.753, "MP2": 0.752, "CCSD(T)": 0.752}], "agreement": {"margin": 0.005, "all methods but Hartree–Fock": {"on_each_member's_sign": {"agree": 67, "disagree": 0}, "on_each_pair's_order": {"agree": 2132, "disagree": 0, "too_close_to_tell": 79}}, "all methods": {"on_each_member's_sign": {"agree": 67, "disagree": 0}, "on_each_pair's_order": {"agree": 2131, "disagree": 0, "too_close_to_tell": 80}}, "LDA against r²SCAN": {"on_each_member's_sign": {"agree": 67, "disagree": 0}, "on_each_pair's_order": {"agree": 2137, "disagree": 0, "too_close_to_tell": 74}, "mean_difference": -0.00136, "mean_absolute_difference_as_percent_of_the_mean_size": 0.2, "mean_absolute_difference_in_changes_between_members_as_percent_of_their_mean_size": 0.5}, "PBE0 against r²SCAN": {"on_each_member's_sign": {"agree": 67, "disagree": 0}, "on_each_pair's_order": {"agree": 2138, "disagree": 0, "too_close_to_tell": 73}, "mean_difference": -0.000239, "mean_absolute_difference_as_percent_of_the_mean_size": 0.0, "mean_absolute_difference_in_changes_between_members_as_percent_of_their_mean_size": 0.3}, "ωB97M-V against r²SCAN": {"on_each_member's_sign": {"agree": 67, "disagree": 0}, "on_each_pair's_order": {"agree": 2137, "disagree": 0, "too_close_to_tell": 74}, "mean_difference": 5.97e-05, "mean_absolute_difference_as_percent_of_the_mean_size": 0.0, "mean_absolute_difference_in_changes_between_members_as_percent_of_their_mean_size": 0.1}, "MP2 against r²SCAN": {"on_each_member's_sign": {"agree": 56, "disagree": 0}, "on_each_pair's_order": {"agree": 1498, "disagree": 0, "too_close_to_tell": 42}, "mean_difference": 0.000179, "mean_absolute_difference_as_percent_of_the_mean_size": 0.1, "mean_absolute_difference_in_changes_between_members_as_percent_of_their_mean_size": 0.4}, "CCSD(T) against r²SCAN": {"on_each_member's_sign": {"agree": 56, "disagree": 0}, "on_each_pair's_order": {"agree": 1498, "disagree": 0, "too_close_to_tell": 42}, "mean_difference": 0.000339, "mean_absolute_difference_as_percent_of_the_mean_size": 0.1, "mean_absolute_difference_in_changes_between_members_as_percent_of_their_mean_size": 0.4}, "Hartree–Fock against r²SCAN": {"on_each_member's_sign": {"agree": 67, "disagree": 0}, "on_each_pair's_order": {"agree": 2134, "disagree": 0, "too_close_to_tell": 77}, "mean_difference": 0.00125, "mean_absolute_difference_as_percent_of_the_mean_size": 0.2, "mean_absolute_difference_in_changes_between_members_as_percent_of_their_mean_size": 0.6}}}]}